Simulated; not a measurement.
{"formula": "Co5FeS8", "space_group": "F-43m", "property": "lattice thermal conductivity", "of": {"temperature_K": 600}, "method": {"name": "the phonons' Boltzmann equation with three-phonon, four-phonon and isotope scattering but none by electrons or spins, and wave-like tunnelling between branches, on forces from r²SCAN", "program": "The DFT code, phono3py 4.13 and FourPhonon 1.3, with our own scripts for the force constants", "known_error": "In our test of r²SCAN near 300 K on 44 crystals that are bonded in three dimensions, it lay typically 13% above single crystals' measured values and 50% above polycrystals', and one in ten was off by a factor of 2. None of those was a metal or a magnet, or held hydrogen."}, "notes": ["The crystal is taken as perfectly ordered, and any mixing of its elements on one kind of site, as in a solid solution, would usually lower the conductivity, and greatly if their masses differ widely.", "The conductivity is a mean over directions, for the perfect lattice as it is at 0 K, whether or not that survives to this temperature.", "The force constants were fitted to the forces in 56 randomly displaced supercells, without the long-range forces of Born charges, which need a gap.", "The forces are those of the ferrimagnetic state that was calculated, at 0 K. Heat that the spins carry is left out, and so is their scattering of phonons. That scattering would lower the lattice's part, above all where the spins are disordered.", "In r²SCAN the crystal has no gap, or one of under 0.1 eV. Heat that electrons carry, which is most of a good metal's, is left out, and so is their scattering of phonons. In our test, InAs, InSb and black phosphorus, whose calculated gaps are under 0.1 eV, came within 13% of their measured conductivities. Cu, TiC and θ-TaN came within 15% of the lattice's part in published calculations that have that scattering, but W was 4 times as high. Al was about 2 to 3.5 times as high as published even without it. TiN, HfN, TaC and NbC, which were checked for their high values, were 4 to 9 times as high as published lattice parts.", "The strongest bonds set the cubic forces' share, which says little of a loosely held atom.", "The carriers' medians are weighted by the heat that each mode carries, and that of the free path needn't be the product of the other two. These medians follow whichever modes still carry the heat, so more scattering can raise them.", "Branches are counted from the lowest at each wavevector.", "The phonons' mesh has 729 wavevectors, and a listed mode's share of the heat is that of all its equivalent wavevectors together. The modes nearest Γ also stand for the longer waves that the mesh misses, so their shares, and those of the lowest frequencies, depend on the mesh.", "Tunnelling between branches is in the conductivity, and is left out of the shares of the heat and of the medians.", "An element's sites are numbered in the order in which the structure lists them.", "The heat capacity and the diffusivity too are the vibrations' alone.", "The supercells' electrons are smeared by 0.2 eV, which weakens any anomaly that comes from the Fermi surface.", "Wavevectors q are in the reciprocal axes of the conventional cell.", "The remaining notes are on the crystal's structure and ground state.", "r²SCAN's large moments can open a gap in a chalcogenide or pnictide of Fe, Co or Ni that is really a metal, as FeSe is, though a real gap may also be over twice as wide.", "r²SCAN can choose the wrong magnetic order, or give one to a crystal that really has none."], "caution": "The crystal's structure or ground state is in some doubt; see the notes after the results.", "structure": {"cell": {"a": 9.485}, "sites": [["Co", "4a", 0, 0, 0], ["Co", "16e", 0.625, 0.625, 0.625], ["Fe", "4c", 0.25, 0.25, 0.25], ["S", "16e", 0.3877, 0.3877, 0.3877], ["S", "16e", 0.863, 0.863, 0.863]], "relaxed_in": "r²SCAN", "starting_structure": "a calculated one from the Alexandria database"}, "values": {"conductivity_W_per_m_K": 9.8, "isotopically_pure_conductivity_W_per_m_K": 9.8, "conductivity_in_100_nm_grains_W_per_m_K": 6.0, "frequency_below_which_heat_is_carried_in_100_nm_grains_cm-1": {"50%": 91, "90%": 226}, "percent_of_heat_by_the_lowest_three_branches_in_100_nm_grains": 73, "lattice_thermal_diffusivity_mm2_per_s": 3.7, "isochoric_heat_capacity_MJ_per_m3_K": 2.62, "heat_carriers": {"median_free_path_nm": 48, "median_speed_km_per_s": 3.3, "median_lifetime_ps": 12, "percent_of_heat_capacity_that_carries_half_the_heat": 0.99}, "frequency_below_which_heat_is_carried_cm-1": {"50%": 75, "90%": 184}, "percent_of_heat_by_frequency_cm-1": {"0 to 25": 9, "25 to 50": 26, "50 to 75": 15, "75 to 100": 21, "100 to 125": 12, "125 to 150": 3, "150 to 175": 2, "175 to 200": 3, "200 to 225": 2, "225 to 250": 2, "over 250": 4}, "percent_of_heat_by_branch": {"1": 24, "2": 32, "3": 27, "4": 1, "5": 2, "6": 0, "7 to 42": 13}, "modes_that_carry_the_most_heat": [{"branch": 3, "at": "q = (1/9, 1/9, 1/9)", "equivalent_wavevectors": 8, "frequency_cm-1": 43, "speed_km_per_s": 6.2, "lifetime_ps": 49, "percent_of_heat": 7.8}, {"branch": 1, "at": "q = (1/9, 1/9, 1/9)", "equivalent_wavevectors": 8, "frequency_cm-1": 23, "speed_km_per_s": 3.3, "lifetime_ps": 95, "percent_of_heat": 4.3}, {"branch": 2, "at": "q = (1/9, 1/9, 1/9)", "equivalent_wavevectors": 8, "frequency_cm-1": 23, "speed_km_per_s": 3.3, "lifetime_ps": 95, "percent_of_heat": 4.3}, {"branch": 3, "at": "q = (1/3, 1/9, 1/9)", "equivalent_wavevectors": 24, "frequency_cm-1": 78, "speed_km_per_s": 5.8, "lifetime_ps": 12, "percent_of_heat": 3.5}, {"branch": 3, "at": "q = (2/9, 2/9, 0)", "equivalent_wavevectors": 12, "frequency_cm-1": 68, "speed_km_per_s": 5.9, "lifetime_ps": 19, "percent_of_heat": 3.0}, {"branch": 3, "at": "q = (2/9, 0, 0)", "equivalent_wavevectors": 6, "frequency_cm-1": 47, "speed_km_per_s": 6.0, "lifetime_ps": 28, "percent_of_heat": 2.9}, {"branch": 2, "at": "q = (2/9, 0, 0)", "equivalent_wavevectors": 6, "frequency_cm-1": 28, "speed_km_per_s": 3.5, "lifetime_ps": 75, "percent_of_heat": 2.7}, {"branch": 1, "at": "q = (2/9, 0, 0)", "equivalent_wavevectors": 6, "frequency_cm-1": 28, "speed_km_per_s": 3.5, "lifetime_ps": 75, "percent_of_heat": 2.7}], "heat_capacity_weighted_anharmonic_linewidth_percent_of_frequency": 1.2, "cubic_forces_at_classical_thermal_displacements_percent_of_harmonic": 24, "four_phonon_percent_of_heat_carrying_phonons_scattering": 8, "tunnelling_percent_of_conductivity": 4}, "ground_state": {"method": "r²SCAN", "program": "dft", "energy_above_hull_meV_per_atom": 11, "magnetic_order": "ferrimagnetic", "kind_of_order_is_decided_in_this_method": false}, "notes_on_the_results": {"notes": ["The conductivity would be 9% higher without four-phonon scattering, and 1% lower in the relaxation-time approximation.", "Our own correction for the longest sound waves, which phono3py's mesh samples poorly, gives 12% of the conductivity.", "The grains' walls are taken to scatter every phonon. The conductivity in grains includes 0.37 W/(m K) of tunnelling, which was calculated again with the walls' scattering added to the modes' widths.", "Tunnelling isn't calculated again for the mean values without four-phonon scattering and with one isotope of each element, but is held at 0.37 W/(m K).", "By the fitted force constants, the lowest optical mode at Γ is 153 cm⁻¹, with 42% of its kinetic energy on Fe, 36% on Co (36% on Co1) and 22% on S (12% on S1); and the lowest mode of the waves that double the cell, at L, is 84 cm⁻¹, moving the atoms mostly across the wavevector, with 46% of its kinetic energy on Co (39% on Co2) and 44% on S (24% on S1 and 20% on S2). A mode can be low because its atoms are heavy, so these shares needn't show which atom is held most loosely.", "A separate calculation of its harmonic spectrum, by frozen waves, found no imaginary mode at its own wavevectors.", "The remaining notes are on the crystal's structure and ground state.", "The magnetic order is undecided, since the states that were compared may fill their orbitals differently.", "A distortion to a lower symmetry strains the crystal by up to 0.3% and shifts atoms by up to 0.01 Å, which is averaged out in the structure that is given."]}, "run_times": {"this_property": ["Drawing of randomly displaced supercells: 1 s on 4 vCPUs (AMD EPYC).", "r²SCAN single point, 60 runs (spin-polarised): from 68 s (42 atoms, 36 k-points) to 8.8 min (70 atoms, 24 k-points) on 16 vCPUs (AMD EPYC), summing to 3.3 h.", "phono3py and FourPhonon, phonon Boltzmann transport with three-phonon scattering and randomly sampled four-phonon processes, after a fit of force constants to given forces (14 atoms, 729 three-phonon q-points): 1.7 min on 16 vCPUs (AMD EPYC).", "Together these used 53 vCPU-hours."]}}